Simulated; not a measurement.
{"formula": "PrZnGa", "space_group": "P6_3/mmc", "property": "relaxed structure and formation energy", "method": {"name": "r²SCAN", "program": "our DFT code", "known_error": "On compounds of trivalent lanthanides with 4f in the core in our tests, it missed measured volumes by 1.5% and five formation enthalpies by 0.1 eV per atom on average. Its competing phases and elements may have used one too. Put on one zero, their energies agreed within 0.13 meV per atom in nine of ten, but about one magnetic run in fifty ended in another state."}, "notes": ["A learned potential took the relaxation's first steps, and DFT finished it. No distortion of lower symmetry was looked for, except any that an order of spins or orbitals brings, so the crystal may be unstable against one.", "The hull is built from a list of measured and predicted phases of these elements, in the same method. Most of those were relaxed by a learned potential and then loosely by DFT, which in a few left the potential's cell as it was.", "The states at the Fermi level are averaged over about 0.1 eV.", "The formation energy is relative to double hcp Pr, hcp Zn and α-Ga.", "A real form can lie above another if it is made at high pressure or temperature. DFT can also misrank two forms, as r²SCAN puts rutile above anatase, and hcp Co above bcc.", "Pr is calculated as trivalent, with its 4f electrons held in the core, so their moment and levels are left out. Its PAW file is pslibrary's, regenerated with an added f projector that was set by agreement with VASP.", "Holding 4f in the core leaves false steps in formation energy from one lanthanide to the next. The energy above the hull mostly cancels these steps. A frozen 4f shell overstates the lanthanides' contraction. In our r²SCAN tests against measured cells, insulators' volumes were typically 2% too large with Pr or Nd and 1 to 2% too small with Dy to Tm, against 0.5% too large with Y, La or Lu."], "values": {"formation_energy_eV_per_atom": -0.612, "energy_above_hull_meV_per_atom": 17, "band_gap_eV": 0.0, "states_at_fermi_level_per_eV_per_atom": 0.38, "unenhanced_sommerfeld_coefficient_mJ_per_K2_per_mol_of_atoms": 0.91, "density_g_per_cm3": 6.81, "volume_Å3_per_atom": 22.43, "magnetic_order_without_4f_moments": "none", "dimensions_of_bonding": 3, "is_polar": false, "nearest_neighbours_Å": {"Zn–Ga": 2.57, "Pr–Zn": 3.23}, "neighbours": {"Pr": "6 Zn at 3.23 Å, 6 Ga at 3.23 Å and 2 Pr at 3.92 Å", "Zn": "3 Ga at 2.57 Å and 6 Pr at 3.23 Å", "Ga": "3 Zn at 2.57 Å and 6 Pr at 3.23 Å"}, "lowest_mixture_of_other_formulas": [{"formula": "PrGa2", "space_group": "P6/mmm", "share_of_atoms": 0.5, "formation_energy_eV_per_atom": -0.812, "structure_is_from": "the Materials Project"}, {"formula": "PrZn2", "space_group": "Imma", "share_of_atoms": 0.5, "formation_energy_eV_per_atom": -0.396, "structure_is_from": "the Materials Project"}], "energy_above_that_mixture_meV_per_atom": -8}, "structure": {"cell": {"a": 4.451, "c": 7.843}, "sites": [["Pr", "2a", 0, 0, 0], ["Zn", "2c", "1/3", "2/3", 0.25], ["Ga", "2d", "1/3", "2/3", 0.75]], "relaxed_in": "r²SCAN", "before_relaxation": {"source": "a calculated one from the Materials Project", "space_group": "P6_3/mmc", "cell": {"a": 4.459, "c": 7.811}, "sites": [["Pr", "2a", 0, 0, 0], ["Zn", "2c", "1/3", "2/3", 0.25], ["Ga", "2d", "1/3", "2/3", 0.75]]}}, "repeats": [{"of": "relaxation and ground state", "report": ["VASP relaxed PrZnGa again in r²SCAN, from our DFT code's structure but with its own starting spins, with VASP's own PAW files and energies of the elements. Our DFT code's values are in brackets.", "It has space group P6_3/mmc, with a = 4.454 Å (4.451 Å), c = 7.828 Å (7.843 Å).", "Formation energy: −0.616 eV per atom (−0.612).", "Volume: 22.42 Å³ per atom (22.43).", "Gap: 0.00 eV (0.00).", "VASP holds the 4f electrons of Pr in the core too. The f projector that our DFT code uses there was set by agreement with VASP, so this repeat isn't wholly independent."], "run_times": {"this_calculation": ["The learned potential PET-OMat, finite-difference Hessian to precondition DFT's relaxation, 2 runs (6 atoms): 7 s each on 4 vCPUs (Intel Xeon)."]}}], "notes_on_the_results": {"notes": ["The crystal lies 17 meV per atom above another structure of this formula, one built by analogy with a form of ErZnGa, in space group P6_3mc. That structure has a formation energy of −0.629 eV per atom and 22.2 Å³ per atom, and is listed with 6 atoms in its primitive cell. On its own mesh of k-points, that structure's gap is zero in r²SCAN.", "The relaxed crystal is itself among the listed phases, one from the Materials Project, and the Materials Project or the COD lists a sample in its space group.", "No lower state came from starting with parallel or opposed spins. The first, coarse run had moments, which died in the relaxation."]}, "run_times": {"relaxation_and_ground_state": ["Our DFT code, r²SCAN single point, 9 runs: from 5 s (6 atoms, 384 k-points, light settings) to 17 s (12 atoms, 192 k-points, spin-polarised, light settings) on 4 vCPUs (AMD EPYC), summing to 83 s.", "Our DFT code, r²SCAN single point, 2 runs (12 atoms, 160 k-points, spin-polarised, light settings): 6 to 8 s each on 16 vCPUs (AMD EPYC).", "Our DFT code, r²SCAN relaxation, 2 runs (6 atoms, 405 k-points, spin-polarised, 5 steps): 9 to 13 s each on 16 vCPUs (AMD EPYC).", "Our DFT code, r²SCAN single point with band energies (6 atoms, 405 k-points, bands at 155 k-points): 16 s on 4 vCPUs (AMD EPYC).", "Together these used 16 vCPU-minutes."]}}